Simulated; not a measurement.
{"formula": "PaBrCl4", "space_group": "Pnnm", "property": "band gap", "method": {"name": "HSE06, without phonons or spin–orbit coupling, but for the values that name the coupling", "program": "dft", "known_error": "In our three tests on gaps that end in an empty f level, HSE06 without spin–orbit coupling lay 0 to 1.1 eV above the measured optical gap."}, "notes": ["The change that spin–orbit coupling makes to the gap is from HSE06 made self-consistent with it.", "Coordinates of k are in the reciprocal axes of the conventional cell.", "The remaining notes are on the crystal's structure and ground state.", "Few compounds of Pa have been made, so a missing competing phase is likelier than usual."], "values": {"band_gap_eV": 3.9, "gap_type": "indirect, but nearly direct", "valence_top_at": "zone-boundary point k = (0.5, 0, 0.5)", "conduction_bottom_at": "zone-boundary point k = (0, 0.5, 0.5)", "least_direct_gap_eV": 3.92, "least_direct_gap_at": "zone-boundary point k = (0.5, 0, 0.5)", "band_gap_with_spin_orbit_eV": 3.65, "least_direct_gap_with_spin_orbit_eV": 3.66}, "structure": {"cell": {"a": 6.904, "b": 10.916, "c": 5.714}, "sites": [["Pa", "2a", 0, 0, 0], ["Br", "2b", 0, 0, 0.5], ["Cl", "4g", 0.1791, 0.1982, 0], ["Cl", "4g", 0.3132, 0.8875, 0]], "relaxed_in": "r²SCAN+rVV10", "starting_structure": "a calculated one from the Alexandria database"}, "ground_state": {"method": "r²SCAN+rVV10", "program": "dft", "energy_above_hull_meV_per_atom": 76, "band_gap_eV": 2.72, "band_gap_with_spin_orbit_eV": 2.51, "magnetic_order": "none"}, "notes_on_the_results": {"notes": ["The remaining notes are on the crystal's structure and ground state.", "The crystal's relaxation began in space group P2_1/c with 12 atoms in the primitive cell, and ended within 0.03 Å of the higher symmetry of space group Pnnm."]}, "run_times": {"this_property": ["HSE06 single point with band energies, 2 runs (12 atoms): 67 s (24 k-points, bands at 4 k-points) and 83 s (12 k-points, bands at 2 k-points) on 16 vCPUs.", "HSE06+SOC single point with band energies (12 atoms, 12 k-points, bands at 2 k-points): 35 min on 16 vCPUs (Intel Xeon).", "Together these used 10 vCPU-hours."]}}